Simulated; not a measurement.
{"formula": "Ga2Te2S", "space_group": "Cc", "property": "Bader charges", "method": {"name": "r²SCAN+rVV10, with Bader's analysis of the density", "program": "our DFT code", "known_error": "In our tests on over 100 crystals, our DFT code's and VASP's mean charges of an element differed by 0.01 e in the median, and by about 0.3 e at most, in perchlorates, where our DFT code's match a calculation with all the electrons."}, "notes": ["A Bader charge is not an oxidation state: in a salt it's usually smaller, and in an alloy it also counts how the atoms share the space.", "Our own script averages the atoms' charges, and gives any maximum of the density on a bond between two like atoms of a non-metal or metalloid to those atoms.", "The values leave out spin–orbit coupling.", "The remaining notes are on the crystal's structure and ground state.", "The gap in r²SCAN+rVV10 is typically 20 to 30% too narrow, by our tests.", "With spin–orbit coupling a gap in r²SCAN+rVV10 is usually too narrow, so it needn't be nearer the real one than the gap without."], "values": {"mean_charges_e": {"Ga": 0.88, "Te": -0.44, "S": -0.87}, "mean_basin_volumes_Å3": {"Ga": 16.3, "Te": 38.9, "S": 32.4}}, "structure": {"cell": {"a": 12.125, "b": 6.953, "c": 7.892, "beta": 120.95}, "sites": [["Ga", "4a", 0, 0.0535, 0], ["Ga", "4a", 0.151, 0.3874, 0.4987], ["Te", "4a", 0.0086, 0.4153, 0.1098], ["Te", "4a", 0.3525, 0.3875, 0.1133], ["S", "4a", 0.1899, 0.0906, 0.6217]], "relaxed_in": "r²SCAN+rVV10", "starting_structure": "a calculated one from the Open Quantum Materials Database"}, "ground_state": {"method": "r²SCAN+rVV10", "program": "our DFT code", "energy_above_hull_meV_per_atom": 33, "magnetic_order": "none"}, "run_times": {"this_property": ["Our DFT code, r²SCAN+rVV10 single point with Bader charges (10 atoms, 135 k-points): 16 s on 16 vCPUs (AMD EPYC)."]}}